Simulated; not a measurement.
{"material": "amorphous Al₀.₇Sm₀.₃O₁.₅ on SiGe", "family": "amorphous insulators on silicon, germanium and other cubic channels", "design": {"channel": "SiGe", "host": "Al", "guest": "Sm", "share": 0.3, "nitrogen": 0}, "what": "one periodic stack of amorphous Al₀.₇Sm₀.₃O₁.₅ and SiGe(001), with two interfaces", "formula": "Al35Sm15Ge44O91Si44", "method": "A stack is periodic, with two abrupt interfaces on SiGe(001), and has no native oxide, interlayer, hydrogen or fixed charge. The insulator has just enough extra anions to take the electrons of the faces' cut bonds. The channel is an unstrained, ordered cell of eight atoms, and not a random alloy. The insulator was melted and quenched between the faces by the learned potential PET-MAD, with every mass set to 25 u, under restraints that keep the channel whole, its back bonds free of anions, the anions apart and the film unpolarised. Then r²SCAN relaxed it for up to about eight steps at one k-point, with the channel's inner planes held, and lined up the two sides by the potentials at their atoms. The insulator's edges are medians over 6 cells of the glass alone, which PET-MAD quenched and r²SCAN relaxed. They are from PBE0 with 1/ε∞ of exact exchange, in one snapshot of PET-MAD's zero-point and 300 K vibrations. The channel's edges are HSE06's at r²SCAN's lattice, with the valence edge raised as spin–orbit coupling raises r²SCAN's. The code is our DFT code, but for the channel's lattice and spin–orbit shift and the glass's ε∞, which are VASP's.", "check_against_measurements": {"summary": "This method failed its check, against internal photoemission from one group on 12 channels and photoemission from seven groups on silicon. Between channels, a change in the insulator's conduction edge over the channel's valence edge was 0.68 eV off (root mean square), where 0.5 was allowed and predicting no change gives 0.70. A change of insulator was 0.69 eV off for electrons, against 0.64, and 0.87 for holes, against 0.92. Without silica, both were about twice as far off as predicting no change. Against internal photoemission, the conduction edges of insulators other than silica lay 0.5 eV too low on silicon, on average, and 0.5 eV too high on germanium. Barriers for holes were 0.7 eV too high on average, and Al₂O₃'s and HfO₂'s on silicon 0.9 to 2.3 eV too high. Nine of the alloy channels weren't compared, SiGe among them. The channel's gap, which the barrier for electrons subtracts, is unchecked, as are the density, the permittivity and the bonds.", "properties": {}}, "known_limit": "Where our DFT code holds a lanthanide's 4f shell in the core, it uses pslibrary's PAW files with an added f projector. That projector was set by agreement with VASP, so a repeat in VASP isn't wholly independent.", "caveats": ["The potential feels no long-range field, and it sets where the ions near the interface end up, and so the interface's dipole. Melting eight pairs again in r²SCAN moved their mean barriers by up to 0.7 eV, and the standard errors leave that out.", "A stack has a gap if r²SCAN gives it over 0.3 eV at its one k-point. The others are averaged in, and the mean is unsound if they are the majority.", "The learned potential treated Sm as Y. DFT has Sm with its 4f shell in the core, so the edges leave out any 4f levels.", "By our own rule, a cell is partly crystallised if its cations' strongest Bragg peak is over half a perfect crystal's. Glassy ones have 0.15 to 0.4 of it, and some lie between.", "The hybrid's gaps of these glasses can miss those of real films by about 2 eV either way. Silica's is 9.9 eV against a measured 8.9 (Afanas'ev and Stesmans, 2000)."], "this_stack": {"electron_barrier_ev": 2.092, "hole_barrier_ev": 3.611, "r2scan_gap_at_one_k_point_ev": 0.741}, "mean_of_all_stacks": {"electron_barrier_ev": 2.265, "hole_barrier_ev": 3.437, "percent_with_a_gap": 90.0}, "partly_crystallised": false, "strongest_bragg_peak_of_the_cations": 0.209, "mean_atom_of_the_channel_faces": {"bonds_to_insulator_anions": 2.0, "bonds_to_insulator_cations": 0.0, "bonds_along_the_face": 0.0, "share_with_under_four_bonds": 0.062}, "largest_force_left_ev_angstrom": 0.809, "quench_ps": 13.8, "structure_from_learned_potential": {"lattice_angstrom": [[11.106, 0.0, 0.0], [0.0, 11.106, 0.0], [0.0, 0.0, 31.42]], "sites_fractional": [["Si", 0.9823, 0.9796, 0.4449], ["Ge", 0.2702, 0.2726, 0.4386], ["Si", 0.9688, 0.459, 0.4452], ["Ge", 0.2815, 0.7644, 0.4402], ["Si", 0.5679, 0.0426, 0.4644], ["Ge", 0.7559, 0.2533, 0.4291], ["Si", 0.4883, 0.4702, 0.4423], ["Ge", 0.7602, 0.7714, 0.4416], ["Si", 0.1193, 0.3793, 0.3973], ["Ge", 0.3897, 0.1188, 0.4002], ["Si", 0.1234, 0.873, 0.4019], ["Ge", 0.3887, 0.618, 0.3982], ["Si", 0.6187, 0.3798, 0.3927], ["Ge", 0.8892, 0.1146, 0.3947], ["Si", 0.6146, 0.8993, 0.4045], ["Ge", 0.8799, 0.6196, 0.4025], ["Si", 0.0069, 0.25, 0.3528], ["Ge", 0.2479, 0.0028, 0.356], ["Si", 0.0054, 0.7464, 0.3563], ["Ge", 0.2459, 0.5049, 0.3537], ["Si", 0.5017, 0.247, 0.3521], ["Ge", 0.7449, 0.9997, 0.3539], ["Si", 0.5067, 0.7586, 0.3566], ["Ge", 0.7492, 0.5066, 0.3533], ["Si", 0.1223, 0.125, 0.3093], ["Ge", 0.3778, 0.375, 0.3093], ["Si", 0.1223, 0.625, 0.3093], ["Ge", 0.3778, 0.875, 0.3093], ["Si", 0.6223, 0.125, 0.3093], ["Ge", 0.8778, 0.375, 0.3093], ["Si", 0.6223, 0.625, 0.3093], ["Ge", 0.8778, 0.875, 0.3093], ["Si", 0.0027, 0.0, 0.2651], ["Ge", 0.2472, 0.25, 0.2651], ["Si", 0.0027, 0.5, 0.2651], ["Ge", 0.2472, 0.75, 0.2651], ["Si", 0.5027, 0.0, 0.2651], ["Ge", 0.7472, 0.25, 0.2651], ["Si", 0.5027, 0.5, 0.2651], ["Ge", 0.7472, 0.75, 0.2651], ["Si", 0.1223, 0.375, 0.2209], ["Ge", 0.3778, 0.125, 0.2209], ["Si", 0.1223, 0.875, 0.2209], ["Ge", 0.3778, 0.625, 0.2209], ["Si", 0.6223, 0.375, 0.2209], ["Ge", 0.8778, 0.125, 0.2209], ["Si", 0.6223, 0.875, 0.2209], ["Ge", 0.8778, 0.625, 0.2209], ["Si", 0.0027, 0.25, 0.1767], ["Ge", 0.2472, 0.0, 0.1767], ["Si", 0.0027, 0.75, 0.1767], ["Ge", 0.2472, 0.5, 0.1767], ["Si", 0.5027, 0.25, 0.1767], ["Ge", 0.7472, 0.0, 0.1767], ["Si", 0.5027, 0.75, 0.1767], ["Ge", 0.7472, 0.5, 0.1767], ["Si", 0.1223, 0.125, 0.1326], ["Ge", 0.3778, 0.375, 0.1326], ["Si", 0.1223, 0.625, 0.1326], ["Ge", 0.3778, 0.875, 0.1326], ["Si", 0.6223, 0.125, 0.1326], ["Ge", 0.8778, 0.375, 0.1326], ["Si", 0.6223, 0.625, 0.1326], ["Ge", 0.8778, 0.875, 0.1326], ["Si", 0.0025, 0.0009, 0.0903], ["Ge", 0.2548, 0.2414, 0.0878], ["Si", 0.0005, 0.5003, 0.0882], ["Ge", 0.2458, 0.7515, 0.0867], ["Si", 0.5002, 0.0008, 0.0867], ["Ge", 0.7478, 0.2517, 0.0888], ["Si", 0.4901, 0.5099, 0.0881], ["Ge", 0.7514, 0.7485, 0.0876], ["Si", 0.1122, 0.3574, 0.0496], ["Ge", 0.3827, 0.1236, 0.037], ["Si", 0.1181, 0.8812, 0.0452], ["Ge", 0.3628, 0.6262, 0.0384], ["Si", 0.6175, 0.3856, 0.0492], ["Ge", 0.8772, 0.1179, 0.0469], ["Si", 0.6179, 0.8686, 0.0446], ["Ge", 0.8859, 0.6294, 0.0417], ["Si", 0.0133, 0.2219, 0.0036], ["Ge", 0.2229, 0.0131, 0.9944], ["Si", 0.9898, 0.7779, 0.999], ["Ge", 0.219, 0.4763, 0.001], ["Si", 0.5383, 0.2442, 0.0026], ["Ge", 0.7371, 0.0079, 0.0018], ["Si", 0.5208, 0.7297, 0.9986], ["Ge", 0.7281, 0.5203, 0.0034], ["Sm", 0.3399, 0.9567, 0.5322], ["Al", 0.2277, 0.0619, 0.8122], ["O", 0.196, 0.045, 0.8665], ["O", 0.8771, 0.3486, 0.6966], ["Al", 0.3557, 0.5296, 0.8714], ["Sm", 0.5972, 0.6223, 0.5372], ["O", 0.3995, 0.6047, 0.7447], ["O", 0.2005, 0.6108, 0.6972], ["O", 0.5841, 0.8636, 0.8303], ["Al", 0.299, 0.2288, 0.7468], ["O", 0.3731, 0.8262, 0.8676], ["O", 0.5625, 0.5286, 0.4799], ["O", 0.8823, 0.3468, 0.8905], ["O", 0.3107, 0.1926, 0.8022], ["O", 0.118, 0.8037, 0.8645], ["O", 0.7053, 0.0171, 0.5888], ["Sm", 0.2032, 0.5614, 0.7637], ["Al", 0.1244, 0.6313, 0.6486], ["Sm", 0.231, 0.8883, 0.7324], ["O", 0.52, 0.9415, 0.6411], ["O", 0.977, 0.5714, 0.6531], ["O", 0.7155, 0.5137, 0.5751], ["O", 0.9076, 0.5732, 0.7411], ["Al", 0.2531, 0.7277, 0.86], ["Al", 0.547, 0.0824, 0.7373], ["O", 0.6454, 0.1671, 0.4584], ["Al", 0.1123, 0.9357, 0.8968], ["Sm", 0.5607, 0.7755, 0.897], ["O", 0.3335, 0.9517, 0.7908], ["O", 0.3799, 0.3826, 0.4568], ["O", 0.8285, 0.3012, 0.6126], ["O", 0.1767, 0.659, 0.5448], ["O", 0.3831, 0.3803, 0.8825], ["Sm", 0.7899, 0.9758, 0.7082], ["Sm", 0.7883, 0.891, 0.5336], ["O", 0.7844, 0.4469, 0.9575], ["O", 0.7239, 0.5384, 0.8651], ["O", 0.3498, 0.7942, 0.683], ["O", 0.3265, 0.3845, 0.7479], ["O", 0.5846, 0.1792, 0.7803], ["O", 0.079, 0.7422, 0.9601], ["Al", 0.4654, 0.4594, 0.7538], ["Al", 0.3761, 0.8766, 0.6361], ["Sm", 0.024, 0.2684, 0.5136], ["Al", 0.7738, 0.3855, 0.8532], ["O", 0.4039, 0.1342, 0.7163], ["O", 0.3152, 0.3147, 0.6152], ["O", 0.9584, 0.5766, 0.9078], ["O", 0.4302, 0.0561, 0.4789], ["Al", 0.8443, 0.8988, 0.9258], ["O", 0.8765, 0.8866, 0.4638], ["O", 0.877, 0.3436, 0.4602], ["Al", 0.5971, 0.5635, 0.8297], ["Al", 0.3886, 0.3192, 0.9339], ["O", 0.6588, 0.129, 0.7003], ["O", 0.0909, 0.3966, 0.5658], ["Al", 0.4396, 0.9292, 0.8317], ["Sm", 0.0783, 0.0095, 0.6364], ["O", 0.0342, 0.0495, 0.486], ["O", 0.4821, 0.8065, 0.9577], ["O", 0.1526, 0.1954, 0.7343], ["Al", 0.6918, 0.3653, 0.5925], ["O", 0.6726, 0.23, 0.5632], ["O", 0.6014, 0.9313, 0.7457], ["O", 0.9044, 0.6582, 0.8258], ["O", 0.3309, 0.1781, 0.9352], ["O", 0.9606, 0.9569, 0.8972], ["Al", 0.8111, 0.1455, 0.5924], ["Al", 0.0393, 0.0938, 0.7421], ["O", 0.2486, 0.619, 0.9042], ["O", 0.8858, 0.098, 0.6436], ["O", 0.8791, 0.8566, 0.9793], ["O", 0.4294, 0.5528, 0.5699], ["Al", 0.3193, 0.0586, 0.9028], ["O", 0.6211, 0.63, 0.9821], ["O", 0.281, 0.0063, 0.6415], ["Al", 0.1614, 0.2824, 0.5988], ["O", 0.7913, 0.4169, 0.7983], ["O", 0.7727, 0.7737, 0.8995], ["O", 0.655, 0.1551, 0.997], ["O", 0.3527, 0.805, 0.4863], ["O", 0.678, 0.7775, 0.5802], ["O", 0.9023, 0.1219, 0.5469], ["O", 0.9415, 0.2834, 0.9647], ["Al", 0.0629, 0.5439, 0.5437], ["O", 0.6295, 0.9977, 0.5108], ["O", 0.1562, 0.9089, 0.545], ["Sm", 0.4887, 0.2473, 0.8351], ["Al", 0.8426, 0.643, 0.8774], ["Sm", 0.7403, 0.2413, 0.9322], ["Al", 0.308, 0.6558, 0.576], ["Al", 0.3586, 0.6387, 0.6917], ["O", 0.1434, 0.7528, 0.7692], ["O", 0.3658, 0.8023, 0.5859], ["O", 0.5879, 0.4112, 0.722], ["O", 0.7174, 0.7389, 0.4949], ["O", 0.5612, 0.373, 0.627], ["O", 0.4514, 0.0842, 0.5732], ["O", 0.4555, 0.5468, 0.6612], ["O", 0.0609, 0.9725, 0.7038], ["Sm", 0.4252, 0.1439, 0.6406], ["Al", 0.5964, 0.4718, 0.6709], ["O", 0.738, 0.5417, 0.6668], ["O", 0.0939, 0.4862, 0.9601], ["O", 0.8207, 0.8638, 0.7714], ["O", 0.1287, 0.1445, 0.5678], ["O", 0.6737, 0.6584, 0.7909], ["Sm", 0.9934, 0.8291, 0.8042], ["Al", 0.3917, 0.4598, 0.6157], ["O", 0.2295, 0.9584, 0.9383], ["O", 0.5398, 0.2967, 0.9532], ["O", 0.109, 0.1247, 0.9855], ["O", 0.5182, 0.4442, 0.8066], ["Al", 0.5962, 0.0961, 0.5547], ["Al", 0.8811, 0.5071, 0.6923], ["Al", 0.9255, 0.2546, 0.6551], ["O", 0.443, 0.0575, 0.8663], ["O", 0.2759, 0.5957, 0.8276], ["Al", 0.6577, 0.8905, 0.6212], ["O", 0.7479, 0.0183, 0.943], ["O", 0.9565, 0.9045, 0.5725], ["O", 0.0254, 0.4888, 0.492], ["O", 0.1097, 0.7786, 0.6255], ["Al", 0.6686, 0.8299, 0.7835], ["O", 0.0781, 0.2381, 0.6434], ["O", 0.6631, 0.281, 0.8694], ["Al", 0.0399, 0.0235, 0.5427], ["Al", 0.0738, 0.7821, 0.5694], ["Sm", 0.8194, 0.6595, 0.6161], ["O", 0.4953, 0.6097, 0.8699], ["Al", 0.938, 0.4278, 0.9359], ["O", 0.3367, 0.4139, 0.9727], ["Al", 0.8212, 0.5756, 0.7863], ["Sm", 0.7424, 0.2716, 0.7449], ["O", 0.0954, 0.0077, 0.7867], ["O", 0.9615, 0.6568, 0.564], ["Al", 0.1035, 0.6177, 0.9281], ["O", 0.7683, 0.8382, 0.6561], ["O", 0.8864, 0.1271, 0.7427], ["O", 0.19, 0.2443, 0.4849], ["O", 0.2507, 0.5672, 0.6194]]}, "structure_after_r2scan": {"lattice_angstrom": [[11.106, 0.0, 0.0], [0.0, 11.106, 0.0], [0.0, 0.0, 31.42]], "sites_fractional": [["Si", 0.9846, 0.9744, 0.4427], ["Ge", 0.2877, 0.2494, 0.4355], ["Si", 0.9783, 0.4589, 0.4436], ["Ge", 0.2842, 0.7848, 0.4374], ["Si", 0.5893, 0.0518, 0.4643], ["Ge", 0.7679, 0.2575, 0.4267], ["Si", 0.4868, 0.4668, 0.4409], ["Ge", 0.7553, 0.7664, 0.438], ["Si", 0.1281, 0.3677, 0.3986], ["Ge", 0.4102, 0.0919, 0.3971], ["Si", 0.1231, 0.8755, 0.3976], ["Ge", 0.3896, 0.6232, 0.3995], ["Si", 0.6197, 0.3752, 0.3923], ["Ge", 0.8954, 0.1155, 0.3934], ["Si", 0.6131, 0.9078, 0.4051], ["Ge", 0.8805, 0.6165, 0.4011], ["Si", 0.01, 0.2515, 0.3518], ["Ge", 0.2496, 0.0058, 0.353], ["Si", 0.0033, 0.7452, 0.3547], ["Ge", 0.2475, 0.5044, 0.3549], ["Si", 0.4989, 0.2435, 0.3516], ["Ge", 0.7462, 0.0002, 0.3536], ["Si", 0.508, 0.7612, 0.3564], ["Ge", 0.7477, 0.5036, 0.3525], ["Si", 0.1223, 0.125, 0.3093], ["Ge", 0.3778, 0.375, 0.3093], ["Si", 0.1223, 0.625, 0.3093], ["Ge", 0.3778, 0.875, 0.3093], ["Si", 0.6223, 0.125, 0.3093], ["Ge", 0.8778, 0.375, 0.3093], ["Si", 0.6223, 0.625, 0.3093], ["Ge", 0.8778, 0.875, 0.3093], ["Si", 0.0027, 0.0, 0.2651], ["Ge", 0.2472, 0.25, 0.2651], ["Si", 0.0027, 0.5, 0.2651], ["Ge", 0.2472, 0.75, 0.2651], ["Si", 0.5027, 0.0, 0.2651], ["Ge", 0.7472, 0.25, 0.2651], ["Si", 0.5027, 0.5, 0.2651], ["Ge", 0.7472, 0.75, 0.2651], ["Si", 0.1223, 0.375, 0.2209], ["Ge", 0.3778, 0.125, 0.2209], ["Si", 0.1223, 0.875, 0.2209], ["Ge", 0.3778, 0.625, 0.2209], ["Si", 0.6223, 0.375, 0.2209], ["Ge", 0.8778, 0.125, 0.2209], ["Si", 0.6223, 0.875, 0.2209], ["Ge", 0.8778, 0.625, 0.2209], ["Si", 0.0027, 0.25, 0.1767], ["Ge", 0.2472, 0.0, 0.1767], ["Si", 0.0027, 0.75, 0.1767], ["Ge", 0.2472, 0.5, 0.1767], ["Si", 0.5027, 0.25, 0.1767], ["Ge", 0.7472, 0.0, 0.1767], ["Si", 0.5027, 0.75, 0.1767], ["Ge", 0.7472, 0.5, 0.1767], ["Si", 0.1223, 0.125, 0.1326], ["Ge", 0.3778, 0.375, 0.1326], ["Si", 0.1223, 0.625, 0.1326], ["Ge", 0.3778, 0.875, 0.1326], ["Si", 0.6223, 0.125, 0.1326], ["Ge", 0.8778, 0.375, 0.1326], ["Si", 0.6223, 0.625, 0.1326], ["Ge", 0.8778, 0.875, 0.1326], ["Si", 0.003, 0.9996, 0.0906], ["Ge", 0.2549, 0.2419, 0.0884], ["Si", 0.0001, 0.4992, 0.0887], ["Ge", 0.2484, 0.7477, 0.0868], ["Si", 0.5015, 0.9991, 0.0868], ["Ge", 0.7487, 0.2506, 0.0889], ["Si", 0.4912, 0.5068, 0.0878], ["Ge", 0.754, 0.747, 0.0876], ["Si", 0.1137, 0.3591, 0.0503], ["Ge", 0.3828, 0.1235, 0.0382], ["Si", 0.1193, 0.8774, 0.0462], ["Ge", 0.3636, 0.6206, 0.0372], ["Si", 0.6188, 0.383, 0.0483], ["Ge", 0.8792, 0.1177, 0.0464], ["Si", 0.62, 0.8653, 0.0448], ["Ge", 0.8874, 0.6258, 0.0405], ["Si", 0.0198, 0.2216, 0.0044], ["Ge", 0.2242, 0.0114, 0.9983], ["Si", 0.9958, 0.7738, 0.9984], ["Ge", 0.2178, 0.4718, 0.9995], ["Si", 0.5387, 0.238, 0.0032], ["Ge", 0.7404, 0.0025, 0.0024], ["Si", 0.5189, 0.7295, 0.9993], ["Ge", 0.7264, 0.5197, 0.0023], ["Sm", 0.3135, 0.0358, 0.5234], ["Al", 0.2305, 0.0248, 0.8159], ["O", 0.1963, 0.9848, 0.8692], ["O", 0.8842, 0.3337, 0.6969], ["Al", 0.3521, 0.5022, 0.8718], ["Sm", 0.5794, 0.6257, 0.5386], ["O", 0.3805, 0.5681, 0.7381], ["O", 0.1771, 0.6511, 0.7076], ["O", 0.5849, 0.8317, 0.8313], ["Al", 0.2949, 0.1945, 0.7491], ["O", 0.3651, 0.7808, 0.8607], ["O", 0.5534, 0.5215, 0.481], ["O", 0.8917, 0.3445, 0.8913], ["O", 0.2995, 0.1622, 0.8051], ["O", 0.1152, 0.7455, 0.8773], ["O", 0.7108, 0.014, 0.5881], ["Sm", 0.1853, 0.5237, 0.7634], ["Al", 0.114, 0.6426, 0.6562], ["Sm", 0.2249, 0.8437, 0.7356], ["O", 0.5304, 0.9317, 0.641], ["O", 0.9805, 0.5598, 0.6559], ["O", 0.7077, 0.5092, 0.5754], ["O", 0.923, 0.5517, 0.7437], ["Al", 0.239, 0.6945, 0.8454], ["Al", 0.5477, 0.0521, 0.7402], ["O", 0.6819, 0.1653, 0.4611], ["Al", 0.1164, 0.8811, 0.909], ["Sm", 0.5536, 0.739, 0.899], ["O", 0.3389, 0.9268, 0.79], ["O", 0.3785, 0.3757, 0.4529], ["O", 0.8375, 0.2985, 0.611], ["O", 0.1864, 0.6484, 0.5523], ["O", 0.3829, 0.354, 0.8829], ["Sm", 0.7952, 0.9503, 0.711], ["Sm", 0.7949, 0.8797, 0.5301], ["O", 0.7863, 0.4453, 0.9572], ["O", 0.7211, 0.5219, 0.8651], ["O", 0.3642, 0.7765, 0.6839], ["O", 0.3193, 0.3502, 0.7483], ["O", 0.5887, 0.1462, 0.783], ["O", 0.0822, 0.7525, 0.9561], ["Al", 0.4556, 0.4304, 0.7517], ["Al", 0.3891, 0.8594, 0.6369], ["Sm", 0.0426, 0.2591, 0.509], ["Al", 0.7814, 0.3723, 0.8539], ["O", 0.4064, 0.107, 0.7206], ["O", 0.3248, 0.3018, 0.616], ["O", 0.9557, 0.5733, 0.9096], ["O", 0.4613, 0.1, 0.4795], ["Al", 0.8426, 0.8833, 0.9261], ["O", 0.8778, 0.8803, 0.4589], ["O", 0.8832, 0.3474, 0.4584], ["Al", 0.5968, 0.535, 0.8269], ["Al", 0.3842, 0.2977, 0.9345], ["O", 0.653, 0.1042, 0.701], ["O", 0.1067, 0.3901, 0.5636], ["Al", 0.4387, 0.8916, 0.8313], ["Sm", 0.0865, 0.9947, 0.6386], ["O", 0.0399, 0.0329, 0.4862], ["O", 0.4737, 0.8045, 0.9586], ["O", 0.1542, 0.161, 0.7299], ["Al", 0.7013, 0.3576, 0.5902], ["O", 0.6834, 0.2237, 0.561], ["O", 0.6054, 0.9023, 0.7469], ["O", 0.9016, 0.6426, 0.8281], ["O", 0.3408, 0.1518, 0.9313], ["O", 0.9662, 0.9182, 0.8944], ["Al", 0.8186, 0.1406, 0.5911], ["Al", 0.0406, 0.0658, 0.7435], ["O", 0.2553, 0.5871, 0.9037], ["O", 0.8906, 0.094, 0.6424], ["O", 0.8811, 0.848, 0.9795], ["O", 0.4171, 0.5235, 0.5721], ["Al", 0.3185, 0.0235, 0.9043], ["O", 0.6184, 0.6302, 0.9796], ["O", 0.2929, 0.9888, 0.6423], ["Al", 0.1733, 0.2762, 0.5978], ["O", 0.7988, 0.4032, 0.7992], ["O", 0.7695, 0.7602, 0.8999], ["O", 0.651, 0.144, 0.9974], ["O", 0.3401, 0.8625, 0.4794], ["O", 0.6822, 0.7732, 0.5785], ["O", 0.9182, 0.121, 0.5477], ["O", 0.9498, 0.2851, 0.9656], ["Al", 0.0725, 0.5378, 0.5432], ["O", 0.6376, 0.9937, 0.5102], ["O", 0.1652, 0.9061, 0.5508], ["Sm", 0.4879, 0.2157, 0.8392], ["Al", 0.8369, 0.627, 0.879], ["Sm", 0.7479, 0.2339, 0.9342], ["Al", 0.3115, 0.6361, 0.5861], ["Al", 0.3488, 0.6188, 0.6852], ["O", 0.1617, 0.7302, 0.7939], ["O", 0.3912, 0.7682, 0.5917], ["O", 0.5807, 0.384, 0.7201], ["O", 0.7136, 0.7286, 0.4909], ["O", 0.5745, 0.3545, 0.6269], ["O", 0.4565, 0.0884, 0.5728], ["O", 0.4642, 0.5271, 0.6591], ["O", 0.0496, 0.9407, 0.7064], ["Sm", 0.4461, 0.126, 0.6462], ["Al", 0.603, 0.457, 0.6723], ["O", 0.743, 0.5283, 0.6703], ["O", 0.0941, 0.4975, 0.9609], ["O", 0.8222, 0.8415, 0.7767], ["O", 0.1486, 0.1405, 0.5636], ["O", 0.6757, 0.6325, 0.7886], ["Sm", 0.9838, 0.8312, 0.8212], ["Al", 0.4253, 0.4245, 0.6152], ["O", 0.2333, 0.9408, 0.945], ["O", 0.537, 0.2882, 0.9538], ["O", 0.114, 0.1237, 0.9853], ["O", 0.5216, 0.4153, 0.8027], ["Al", 0.6007, 0.0919, 0.5534], ["Al", 0.8859, 0.4919, 0.6943], ["Al", 0.9332, 0.248, 0.6534], ["O", 0.4398, 0.0159, 0.8671], ["O", 0.2712, 0.5438, 0.8256], ["Al", 0.6662, 0.8851, 0.6193], ["O", 0.7582, 0.0112, 0.9435], ["O", 0.9596, 0.896, 0.5717], ["O", 0.0377, 0.4865, 0.4906], ["O", 0.0962, 0.7775, 0.6278], ["Al", 0.6699, 0.8025, 0.7852], ["O", 0.0844, 0.2336, 0.6404], ["O", 0.6748, 0.2627, 0.8685], ["Al", 0.0437, 0.0139, 0.5441], ["Al", 0.081, 0.7761, 0.5704], ["Sm", 0.8235, 0.6498, 0.6153], ["O", 0.4937, 0.5749, 0.8666], ["Al", 0.9438, 0.429, 0.9373], ["O", 0.3224, 0.3825, 0.974], ["Al", 0.8282, 0.5611, 0.7873], ["Sm", 0.741, 0.2509, 0.7473], ["O", 0.0971, 0.9843, 0.7885], ["O", 0.9677, 0.65, 0.5614], ["Al", 0.1085, 0.6224, 0.9216], ["O", 0.7749, 0.8262, 0.6537], ["O", 0.8898, 0.1071, 0.7463], ["O", 0.2237, 0.2016, 0.4851], ["O", 0.2528, 0.5821, 0.6362]]}, "definitions": "The barrier for holes is the channel's valence edge less the insulator's, and that for electrons is the insulator's conduction edge less the channel's. By our own rule, the glass's valence edge passes over one filled level for every 20 anions, which in oxides usually puts it 0.2 to 0.7 eV under the highest, and with nitrogen can put it further. Its conduction edge passes over up to as many empty levels that are spread over fewer than ten atoms.", "run_times": ["r²SCAN and HSE06 on the channel's crystal in our DFT code (8 atoms): 40 s on 16 vCPUs (AMD EPYC).", "melt, quench and vibrations of the glass with PET-MAD, 6 runs (115 atoms): 1,391 to 3,081 s each on 4 vCPUs (AMD EPYC, Intel Xeon).", "r²SCAN relaxation of the glass in our DFT code, 6 runs (115 atoms): 122 to 533 s each on 16 vCPUs (AMD EPYC, Intel Xeon).", "levels of the glass in our DFT code, once with HSE06 and twice with dielectric-dependent PBE0, 6 runs (115 atoms): 347 to 653 s each on 16 vCPUs (Intel Xeon).", "melt and quench of the insulator on the channel with PET-MAD, 10 runs (229 atoms): 768 to 1,662 s each on 16 vCPUs (AMD EPYC, Intel Xeon).", "r²SCAN relaxation of the stack in our DFT code, 10 runs (229 atoms): 138 to 386 s each on 16 vCPUs (AMD EPYC, Intel Xeon)."]}